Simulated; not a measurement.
{"molecule": "RuF(CO)3", "what": "The cross section and rate for the ionisation of tricarbonylfluororuthenium by electrons, with its polarisability, in the gas", "formula": "C3FO3Ru", "ligands": {"CO": "carbonyl"}, "about": "Each species is calculated as one molecule in vacuum, in its lowest form found. Molecules are chosen to fill series, and some have never been made.", "series": ["The ions of MF(CO)3, in the gas", "The ions of Ru(CO)3X, in the gas", "The ions of RuFₙ(CO)3, in the gas", "The ions of RuF(CO)ₙ, in the gas"], "method": {"structure": "The lowest form found of the neutral, a doublet, from starts that the learned potential OrbMol-v2 proposed. It was relaxed in ωB97X-D3(BJ), in PySCF.", "cross_section": "The binary-encounter-Bethe (BEB) model of Kim and Rudd (Phys. Rev. A 50, 3954), a formula with no fitted constant, on the binding and kinetic energies of Hartree–Fock orbitals from PySCF 2.15.1. Those are in def2-TZVP. The level with the largest share (99%) of the orbital that ωB97X-D3(BJ)'s ion lacks is moved to ωB97M-V's vertical ionisation energy, as is any that lies above that, and the others keep Hartree–Fock's energies, which are often too deep. The rates depend strongly on those levels, so they're rougher than the peak. It's the total over all the ions that a collision gives, but leaves out excitation followed by autoionisation. Orbitals of like energies are listed together. Atoms beyond Ne have that basis uncontracted, and SBKJC core potentials, after Huo and Kim (Chem. Phys. Lett. 319, 576). Ionisation from those cores is left out.", "on_G₀W₀'s_levels": "The same sum, on ωB97X-D3(BJ)'s orbitals in that basis, with their binding energies from PySCF's G₀W₀ (density-fitted, by analytic continuation), and with no level moved. Each estimates a band of the photoelectron spectrum, without spin–orbit coupling, though beyond about 20 eV a real band often breaks up into satellites. Levels that DFT puts deeper than 40 eV only keep DFT's energies, and are marked so. A level's make-up is Löwdin's, in the free atoms' orbitals. Each spin has levels of its own, which only roughly stand for the ion's multiplets.", "dipole_and_polarisability": "ωB97M-V without its VV10 term, in PySCF, with all electrons in x2c-TZVPPall and diffuse functions. The polarisability is the electronic part alone, from the dipole in small static fields."}, "checks_against_measurements": ["On 1 measured peak cross section of a transition metal's compound, BEB on Hartree–Fock's levels is off by 0.30 Å² (2.0%), but that is too few to judge. BEB on G₀W₀'s levels is off by 9.7%.", "The rates, and the cross sections away from the peak, aren't checked.", "On 23 measured first photoelectron bands of transition metals' compounds (mostly closed shells), G₀W₀ is off by a mean of 0.25 eV (2.6%) and at most 0.7 eV, which passes the limit of 5% that was set beforehand. Their deeper levels aren't checked.", "On 16 measured polarisabilities (of hydrides, halides, three metallocenes and OsO4), ωB97M-V is off by a mean of 0.31 Å³ (3.6%), which passes the limit of 6% that was set beforehand, as do its trends. It had no case like this one, so this counts as unchecked."], "vertical_ionisation_energy_eV": {"ωB97M-V": 9.16, "PBE0-D3(BJ)": 9.26, "r²SCAN-D4": 9.3, "B2GP-PLYP-D3(BJ)": 9.45, "CCSD(T)": 9.26}, "Hartree–Fock_orbitals_[binding_eV,kinetic_eV,electrons]": [[10.6, 68.7, 1, "moved to the ionisation energy"], [10.9, 68.0, 1], [11.2, 71.1, 1], [11.6, 62.0, 2], [11.7, 73.8, 1], [12.1, 64.0, 1], [14.5, 76.2, 5], [14.7, 73.6, 1], [17.1, 52.3, 2], [18.0, 53.4, 6], [18.5, 52.8, 7], [18.7, 50.5, 1], [19.6, 50.6, 2], [22.6, 70.4, 4], [23.1, 66.4, 2], [38.7, 105.3, 2], [41.4, 77.4, 2], [42.3, 78.4, 4], [58.9, 60.6, 1], [60.2, 59.3, 2], [61.9, 59.6, 3], [88.2, 37.2, 2], [310.4, 436.2, 6], [562.9, 794.4, 6], [711.6, 1013.4, 2]], "BEB_cross_section_Å²": {"10 eV": 0.0397, "12 eV": 0.232, "15 eV": 0.951, "20 eV": 2.74, "30 eV": 6.8, "50 eV": 10.9, "70 eV": 12.5, "100 eV": 13.0, "200 eV": 11.4, "500 eV": 7.3, "1000 eV": 4.58}, "its_peak": {"eV": 100, "Å²": 13.0}, "BEB_rate_coefficient_for_Maxwellian_electrons_m³_per_s": {"kT = 2 eV": {"value": 1.6e-16, "with_the_methods'_highest_and_lowest_ionisation_energies": [1.5e-16, 1.6e-16]}, "kT = 3 eV": {"value": 1.4e-15, "with_the_methods'_highest_and_lowest_ionisation_energies": [1.4e-15, 1.4e-15]}, "kT = 5 eV": {"value": 1.1e-14, "with_the_methods'_highest_and_lowest_ionisation_energies": [1.1e-14, 1.1e-14]}, "kT = 10 eV": {"value": 6.7e-14, "with_the_methods'_highest_and_lowest_ionisation_energies": [6.6e-14, 6.7e-14]}}, "on_G₀W₀'s_levels": {"G₀W₀_levels_[binding_eV,kinetic_eV,electrons,make-up]": [[9.2, 71.0, 1, "59% Ru 4d, 22% F 2p"], [9.6, 73.9, 2, "52% Ru 4d, 31% F 2p"], [9.8, 61.5, 2, "80% Ru 4d"], [10.0, 77.5, 1, "45% Ru 4d, 40% F 2p"], [10.3, 63.6, 1, "86% Ru 4d"], [12.5, 74.6, 6, "70% F 2p"], [15.2, 52.9, 2, "38% C 2s, 28% C 2p"], [16.2, 52.9, 4, "62% O 2p, 32% C 2p"], [16.2, 58.9, 2, "34% O 2p"], [17.1, 54.0, 10, "58% O 2p, 28% C 2p"], [19.3, 67.3, 2, "43% O 2p, 24% C 2s"], [19.9, 72.2, 2, "58% O 2p, 21% O 2s"], [20.1, 63.9, 2, "38% O 2p, 26% C 2s"], [32.9, 106.5, 2, "94% F 2s"], [34.9, 78.5, 2, "57% O 2s"], [36.1, 79.6, 4, "57% O 2s"], [53.7, 60.2, 3, "98% Ru 4p", "DFT's"], [54.6, 60.1, 3, "98% Ru 4p", "DFT's"], [77.6, 37.5, 2, "95% Ru 4s", "DFT's"], [283.7, 435.3, 6, "99% C 1s", "DFT's"], [526.1, 793.7, 6, "100% O 1s", "DFT's"], [670.8, 1012.9, 2, "100% F 1s", "DFT's"]], "BEB_cross_section_Å²": {"10 eV": 0.0766, "12 eV": 0.658, "15 eV": 1.85, "20 eV": 4.51, "30 eV": 9.31, "50 eV": 13.8, "70 eV": 15.4, "100 eV": 15.7, "200 eV": 13.6, "500 eV": 8.52, "1000 eV": 5.31}, "its_peak": {"eV": 93, "Å²": 15.8}, "BEB_rate_coefficient_for_Maxwellian_electrons_m³_per_s": {"kT = 2 eV": 3.4e-16, "kT = 3 eV": 2.6e-15, "kT = 5 eV": 1.7e-14, "kT = 10 eV": 9.4e-14}, "agreement": "Its first level, at 9.21 eV, is within 1% of ωB97M-V's vertical ionisation energy without its spin–orbit shift. Its peak is 21% above that on Hartree–Fock's levels, and its rate at kT = 3 eV is 85% above theirs."}, "in_ωB97M-V": {"dipole_moment_D": 2.55, "mean_polarisability_Å³": 12.0}, "atoms_in_ωB97X-D3(BJ)_Å": "Ru 0.000 0.000 0.000; F -1.824 0.464 -0.583; C -0.235 1.184 1.570; O -0.359 1.855 2.467; C 1.735 -0.438 0.552; O 2.794 -0.704 0.888; C 0.178 -1.171 -1.586; O 0.289 -1.842 -2.485", "run_times": ["ωB97X-D3(BJ) relaxations of a neutral species, with its vibrations, and its single points in four functionals and with spin–orbit coupling, and its ions at that structure, its Hartree–Fock orbitals and its dipole in small fields, in PySCF (8 atoms): 2,279 s on 8 vCPUs (AMD EPYC).", "ωB97X-D3(BJ) single points of a neutral and its cation, with the neutral's Hartree–Fock orbitals and G0W0 levels, in PySCF (8 atoms): 144 s on 8 vCPUs (Intel Xeon)."]}